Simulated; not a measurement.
{"formula": "ScPt2Zn", "space_group": "Pmmn", "property": "orbital make-up of the electronic states", "method": {"name": "r²SCAN, with Löwdin's projections of the states", "program": "our DFT code", "known_error": "In our tests on 61 crystals, our DFT code and VASP agreed within 0.05 eV on a centre and 1 point on a share nine times in ten, but another choice of orbitals often changes a share by 10 to 60% of itself, and typically moves a centre by 0.1 eV, or by 0.3 for an early metal's d and 0.7 for a metal's p."}, "notes": ["Our DFT code projects the states on free atoms' orbitals, made orthogonal by Löwdin's method, and our own script averages over energy, so counts and shares are approximate.", "A shell's centre is the mean energy of the middle 80% of its filled states, over all its element's atoms, and its marks are the means around their 10% and 90% points. Its count includes its share of the bonds, so a formally empty shell has one too.", "In our tests against measurement (in arXiv:1505.05245 and arXiv:2007.11150), r²SCAN put the d states of Zn and Cd 1.6 to 3.2 eV too high.", "Energies are from the Fermi level, and states are counted down to −12 eV, or −17 for Sc 3d and Zn 3d. A shell may have gaps between its marks, so its centre is a mean and needn't be a level. Weight in a distant band can pull a mark far out, and the centre too.", "Densities of states are of both spins, and are converged to about 5%, except beside narrow peaks and in dips. Those at the Fermi level are averaged over about 0.1 eV, so beside a steep edge they take in its tail.", "The d shell of Sc is wide enough to take in part of the neighbours' states, so its weight in the filled states and at the Fermi level can be too high.", "These states are calculated without spin–orbit coupling, which would split Pt 5d."], "caution": "Some of these results are doubtful; see the notes after them.", "values": {"filled_shells": {"Sc 3d": {"electrons_per_atom": 1.9, "centre_eV": -3.01, "lower_mark_eV": -6.0, "upper_mark_eV": -0.4}, "Pt 5d": {"electrons_per_atom": 9.1, "centre_eV": -3.5, "lower_mark_eV": -5.4, "upper_mark_eV": -1.9}, "Zn 3d": {"electrons_per_atom": 10.0, "centre_eV": -7.49, "lower_mark_eV": -7.7, "upper_mark_eV": -6.8}}, "states_at_the_fermi_level_per_eV_per_atom": 0.37, "mean_states_per_eV_per_atom_in_ranges_from_the_fermi_level": {"−1.5 to 0 eV": 0.37, "−0.3 to 0 eV": 0.37, "0 to 0.3 eV": 0.37, "0 to 1.5 eV": 0.43}, "shares_at_the_fermi_level_percent": {"Sc 3d": 37, "Pt 5d": 20, "the rest": 43}, "states_at_the_fermi_level_per_eV_per_atom_of_its_element": {"Sc 3d": 0.56, "Pt 5d": 0.15, "Zn 3d": 0.007}}, "structure": {"origin_choice": 2, "cell": {"a": 4.619, "b": 5.726, "c": 4.768}, "sites": [["Sc", "2a", 0.25, 0.25, 0.1875], ["Pt", "4e", 0.25, 0.001, 0.6952], ["Zn", "2b", 0.25, 0.75, 0.2074]], "relaxed_in": "r²SCAN", "starting_structure": "a calculated one from the Alexandria database"}, "ground_state": {"method": "r²SCAN", "program": "our DFT code", "energy_above_hull_meV_per_atom": 18, "magnetic_order": "none"}, "notes_on_the_results": {"notes": ["Within 1.5 eV of the Fermi level the density of states, per eV and atom and averaged over about 0.1 eV, is highest (0.70) at +1.35 eV. Within 1.5 eV of the Fermi level it is lowest (0.30) at −0.50 eV.", "The rest of the states lies in shells that aren't named, such as most elements' outer s, or in no orbital, as between the atoms. At the Fermi level it is so large that the named shells are a poor description. Most metals' empty p shells aren't projected on, so their neighbours' counts and shares take in part of that weight.", "The remaining notes are on the crystal's structure and ground state.", "The crystal lies 18 meV per atom above another structure of this formula, one from OQMD in space group I4/mmm."]}, "run_times": {"this_property": ["Our DFT code, r²SCAN single point with density of states (8 atoms, 384 k-points, 2,352-point k-mesh for the density of states): 29 s on 16 vCPUs (Intel Xeon)."]}}